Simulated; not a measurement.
{"formula": "AlN", "space_group": "P6_3mc", "property": "the gap and the moments in a hybrid functional", "method": {"name": "a hybrid functional, starting from the crystal as relaxed in r²SCAN", "program": "dft", "settings": {"hybrid": "r2SCANh"}, "run_in": "r²SCANh", "as_run": ["The DFT code calculated the crystal as relaxed in r²SCAN, with no atom moved, in r²SCANh, which has 10% exact exchange at every range, with the rest of exchange and correlation from r²SCAN."], "in_general": "Bands and any moments are made self-consistent in the hybrid from the ground state's magnetic order, with atoms held and without spin–orbit coupling. The less a crystal screens, the more exact exchange it needs. In our tests against 125 nonmagnetic solids' measured gaps, HSE06 was mostly nearer where PBE0 gave under 5 eV, which averaged 0.5 too wide. PBE0 was nearer above. Beyond 6.5 eV both fell short. The DFT code gives the levels and the moments, and our own scripts find the band edges among them."}, "notes": ["The DFT code calculated the crystal as relaxed in r²SCAN, with no atom moved, in r²SCANh, which has 10% exact exchange at every range, with the rest of exchange and correlation from r²SCAN."], "structure": {"cell": {"a": 3.107, "c": 4.978}, "sites": [["Al", "2b", "1/3", "2/3", 0], ["N", "2b", "1/3", "2/3", 0.3816]], "relaxed_in": "r²SCAN", "starting_structure": "a measured one from the Crystallography Open Database"}, "values": {"band_gap_by_r²SCANh_in_eV": 5.62}, "notes_on_the_results": {"notes": ["Band gap (r²SCANh): 5.62 eV, direct, at Γ. r²SCAN's own gap is 4.88 eV, and direct."]}, "run_times": {"this_calculation": ["r²SCANh single point (4 atoms, 144 k-points): 2 s on 16 vCPUs (Intel Xeon)."]}}